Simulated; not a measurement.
{"material": "amorphous SiO₂/largely crystalline HfO₂ with an oxide layer of Th, at 3.6×10¹⁴ cations/cm²", "family": "thinner and thicker dipole layers between amorphous silica and largely crystalline hafnia", "design": {"dopant": "Th", "codopant": null, "share": 50, "cations": 4}, "added_cations_1e14_per_cm2": {"Th": 3.63}, "method": "Learned potentials made this structure. NEP89 quenched the two films, and PET-MAD relaxed them, and then, with every mass set to 25 u, melted the middle of the stack at 5000 K, held it at 3200 K for 4.5 ps, cooled it to 1400 K in 9 ps and then to 100 K, and relaxed it. r²SCAN at 500 eV (PAW, Γ point, dipole correction) then relaxed it for up to 12 steps, towards 0.12 eV/Å. Atoms tagged 0 stayed where the potentials put them, and those tagged 2 moved as one body. The undoped stacks' and crystalline oxides' values were calculated beforehand in the DFT code, with the same PAW files. A threshold shift is the vacuum step of a blank, which is the same stack with a layer of HfO₂, less this stack's. The blank's layer has as many cations as this one. What HSE06 adds to the blank is taken from a blank with eight. No cell was tested for whether bonds still join the silica to the hafnia.", "check_against_measurements": "At this dose the method failed its check. With La, Al and Y, mean shifts from the blank were 0.165 V off, where predicting no shift gives 0.166, though the three came out in the measured order. From the stack with no layer, which wasn't the check's zero, they were 0.05 V off. The measured values were interpolated or scaled from other doses, and the other elements and quantities are unchecked at this one. No measured shift was compared for Th.", "limits": "There is no silicon channel, gate metal or fixed charge, and the layer was put at the interface by hand. The potentials have no explicit long-range electrostatics. PET-MAD's energies favour large dipoles more than r²SCAN's do, so it probably exaggerates differences between layers. The slab's free faces can set its gap. The melt's height is fixed by an assumed volume for each oxide, which the added thickness mostly repeats.", "note": "This is one small glass. Its step scatters from glass to glass by 0.6 to 1.2 V, depending on the layer, so only the mean of many is a prediction. A state's shares are as the DFT code divides it among the atoms, and another division would give other shares.", "zero_of_the_shifts": "The blank only adds HfO₂ to HfO₂, which should shift nothing, yet its vacuum step lies 0.21 ± 0.05 V from that of the stack with no layer, for an unknown cause. So the zero of these shifts is unsure by about that much, and those from the blank were mostly more negative than the measured ones.", "threshold_shift_of_all_cells_V": {"mean": -0.391, "standard_error": 0.071, "cells": 128, "mean_from_the_stack_with_no_layer": -0.178}, "r2SCAN": {"vacuum_step_hafnia_less_silica_eV": -1.058, "slab_gap_eV": 4.244, "highest_filled_state_shares": {"O": 0.95, "Si": 0.0, "Hf": 0.05, "Th": 0.0}, "lowest_empty_state_shares": {"O": 0.35, "Si": 0.01, "Hf": 0.35, "Th": 0.29}, "threshold_shift_V": -0.214, "largest_force_left_eV_per_angstrom": 0.058, "dopants": {"Th": {"effective_coordination_number": 5.16, "oxygen_bond_angstrom": 2.303, "share_of_its_oxygens_on_Si": 0.5, "share_of_its_oxygens_on_Hf": 0.68}}, "Si_O_Si_bridges": 41, "oxygens_on_one_Si": 14, "O_O_bonds": 0}, "structure_from_the_learned_potentials": {"cell_angstrom": [10.5, 10.5, 28.0], "elements": "O Si O O O Si Si Si Si O O Si O O O O Si O O O O O O Si O Si O O O O O Si O O O O Si O O Si O O Si O Si Si O O O Si Si Si Si O Si Si O Si O O O Si Si O O O O O O O O O O Hf O O O Hf Hf Hf O O O Hf O O O O Hf Hf Hf Hf O Hf Hf O O O O O Hf Hf O O O Hf Hf Hf O O O O O O O Hf O O O O O O O Hf O O Hf Hf Hf O O Hf O O O O Hf O O O O O O Hf O O O O Th Th Th O Th O O O", "tags": "100111011111110000011000110101110111101010111000010100011101000001110001222211122121211111112122112221212221222211121112211212122111221122112212111111111111", "positions_angstrom": [[6.002, 5.324, 16.798], [4.524, 10.298, 5.724], [1.972, 4.996, 6.27], [3.085, 0.032, 9.483], [0.239, 2.676, 12.141], [1.347, 3.322, 11.118], [3.104, 3.962, 6.84], [9.173, 3.1, 12.261], [5.555, 9.548, 11.2], [8.433, 1.642, 12.181], [0.457, 3.83, 9.798], [0.6, 9.059, 11.786], [1.772, 4.133, 14.556], [8.696, 4.026, 11.035], [4.598, 0.019, 7.362], [3.506, 0.895, 5.06], [0.924, 6.164, 6.735], [7.426, 4.479, 6.117], [9.435, 8.549, 8.434], [5.444, 8.866, 14.931], [4.03, 3.113, 13.138], [1.912, 10.171, 6.665], [0.801, 6.593, 8.304], [9.848, 1.529, 6.068], [9.08, 3.96, 13.667], [6.992, 8.357, 15.202], [3.828, 8.836, 5.5], [6.457, 3.807, 12.651], [4.62, 3.964, 6.173], [4.337, 0.061, 11.746], [4.878, 6.187, 9.75], [10.335, 7.464, 9.268], [3.237, 8.404, 8.018], [4.741, 3.678, 10.505], [6.879, 6.827, 14.645], [4.627, 5.582, 12.277], [2.884, 0.529, 10.994], [7.57, 10.186, 7.317], [7.824, 1.16, 16.311], [2.565, 8.672, 6.544], [0.588, 8.418, 10.31], [9.697, 3.078, 6.475], [4.956, 3.95, 12.1], [5.545, 8.011, 11.723], [4.532, 6.832, 11.209], [2.15, 1.126, 5.944], [9.974, 0.565, 7.381], [9.91, 5.659, 6.351], [6.497, 2.114, 6.704], [4.74, 4.653, 9.192], [7.138, 0.727, 6.134], [8.479, 0.237, 11.332], [8.919, 4.444, 6.823], [8.658, 4.427, 8.441], [4.135, 9.626, 8.647], [9.523, 4.65, 9.795], [5.402, 9.35, 9.586], [6.277, 1.698, 16.735], [6.092, 4.233, 8.319], [0.731, 7.933, 12.906], [2.488, 2.455, 6.839], [8.942, 10.105, 8.199], [6.124, 3.7, 6.776], [1.508, 7.546, 6.061], [8.492, 1.073, 5.289], [8.24, 9.207, 14.754], [8.754, 0.253, 9.722], [9.553, 6.272, 10.056], [3.309, 4.565, 8.305], [6.03, 0.002, 5.188], [0.724, 1.404, 5.211], [2.417, 2.089, 10.897], [3.584, 2.682, 21.122], [5.334, 3.799, 21.403], [0.087, 5.209, 20.921], [5.327, 5.17, 22.872], [3.4, 6.735, 17.419], [7.016, 7.98, 18.799], [6.898, 4.821, 18.575], [7.086, 1.216, 22.512], [7.084, 10.459, 20.93], [3.066, 7.401, 11.462], [1.833, 10.42, 22.884], [8.971, 2.623, 17.373], [7.081, 7.933, 21.113], [8.828, 3.831, 19.158], [2.817, 1.478, 18.766], [5.152, 0.614, 17.165], [4.807, 6.915, 15.993], [3.748, 10.262, 18.699], [10.286, 5.428, 18.863], [1.85, 2.664, 17.64], [3.572, 5.21, 20.921], [10.434, 4.386, 15.254], [8.837, 3.798, 21.406], [8.83, 5.172, 22.873], [5.184, 3.984, 19.306], [3.039, 9.401, 16.99], [8.839, 10.42, 22.882], [5.334, 10.421, 22.886], [5.331, 9.051, 21.413], [3.701, 5.201, 18.773], [3.581, 10.458, 20.929], [5.393, 9.178, 19.281], [0.086, 2.683, 21.123], [3.577, 6.461, 22.506], [1.834, 3.8, 21.409], [0.054, 9.976, 18.767], [0.086, 10.46, 20.925], [0.08, 7.934, 21.116], [5.338, 2.363, 22.932], [1.826, 7.613, 22.936], [1.871, 4.2, 19.256], [1.881, 9.351, 19.285], [10.455, 1.383, 18.16], [3.585, 1.213, 22.512], [1.94, 4.664, 11.745], [5.683, 6.493, 18.999], [6.908, 2.758, 17.838], [1.837, 2.362, 22.94], [5.332, 7.61, 22.934], [8.42, 6.348, 18.667], [0.612, 6.348, 15.414], [7.079, 6.463, 22.502], [4.376, 5.35, 14.84], [7.077, 5.209, 20.917], [3.594, 3.44, 15.091], [8.832, 9.051, 21.409], [0.086, 1.212, 22.513], [1.481, 10.103, 14.59], [2.698, 1.786, 15.896], [1.593, 7.714, 16.604], [7.088, 2.684, 21.119], [8.827, 7.613, 22.933], [8.515, 4.302, 16.25], [3.073, 7.727, 15.012], [1.83, 9.051, 21.41], [3.579, 7.934, 21.122], [5.6, 2.594, 15.505], [3.31, 3.986, 17.138], [1.831, 5.171, 22.883], [8.835, 2.363, 22.939], [8.802, 9.105, 19.241], [0.08, 6.465, 22.506], [1.748, 10.214, 11.798], [9.673, 9.894, 12.096], [0.152, 9.276, 16.836], [0.245, 4.101, 17.325], [2.23, 6.29, 13.249], [9.944, 0.09, 14.992], [3.579, 10.26, 15.065], [0.85, 6.908, 18.246], [6.869, 4.571, 14.691], [10.242, 2.266, 15.654], [7.0, 10.131, 11.582], [6.769, 8.114, 16.832]]}, "structure_after_r2SCAN": {"cell_angstrom": [10.5, 10.5, 28.0], "elements": "O Si O O O Si Si Si Si O O Si O O O O Si O O O O O O Si O Si O O O O O Si O O O O Si O O Si O O Si O Si Si O O O Si Si Si Si O Si Si O Si O O O Si Si O O O O O O O O O O Hf O O O Hf Hf Hf O O O Hf O O O O Hf Hf Hf Hf O Hf Hf O O O O O Hf Hf O O O Hf Hf Hf O O O O O O O Hf O O O O O O O Hf O O Hf Hf Hf O O Hf O O O O Hf O O O O O O Hf O O O O Th Th Th O Th O O O", "tags": "100111011111110000011000110101110111101010111000010100011101000001110001222211122121211111112122112221212221222211121112211212122111221122112212111111111111", "positions_angstrom": [[5.759, 5.065, 16.751], [4.524, 10.298, 5.724], [1.972, 4.996, 6.27], [3.064, -0.007, 9.491], [0.15, 2.662, 12.108], [1.283, 3.241, 11.081], [3.104, 3.962, 6.84], [9.076, 3.051, 12.22], [5.536, 9.47, 11.203], [8.366, 1.586, 12.131], [0.405, 3.769, 9.766], [0.567, 8.982, 11.807], [1.547, 3.911, 14.468], [8.638, 4.021, 11.014], [4.598, 0.019, 7.362], [3.506, 0.895, 5.06], [0.924, 6.164, 6.735], [7.426, 4.479, 6.117], [9.435, 8.549, 8.434], [5.22, 8.685, 14.887], [3.884, 2.997, 13.082], [1.912, 10.171, 6.665], [0.801, 6.593, 8.304], [9.848, 1.529, 6.068], [8.916, 3.877, 13.628], [6.74, 8.126, 15.152], [3.828, 8.836, 5.5], [6.349, 3.542, 12.602], [4.62, 3.964, 6.173], [4.319, -0.011, 11.742], [4.85, 6.134, 9.796], [10.332, 7.461, 9.267], [3.237, 8.404, 8.018], [4.666, 3.581, 10.453], [6.582, 6.594, 14.61], [4.64, 5.444, 12.289], [2.853, 0.444, 11.012], [7.57, 10.186, 7.317], [7.563, 0.896, 16.235], [2.565, 8.672, 6.544], [0.591, 8.428, 10.294], [9.697, 3.078, 6.475], [4.858, 3.8, 12.057], [5.516, 7.939, 11.731], [4.506, 6.731, 11.276], [2.15, 1.126, 5.944], [9.974, 0.565, 7.381], [9.91, 5.659, 6.351], [6.497, 2.114, 6.704], [4.727, 4.621, 9.194], [7.138, 0.727, 6.134], [8.45, 0.176, 11.315], [8.919, 4.444, 6.823], [8.658, 4.427, 8.441], [4.135, 9.626, 8.647], [9.505, 4.636, 9.796], [5.391, 9.317, 9.586], [6.029, 1.442, 16.67], [6.092, 4.233, 8.319], [0.601, 7.78, 12.846], [2.488, 2.455, 6.839], [8.942, 10.105, 8.199], [6.124, 3.7, 6.776], [1.508, 7.546, 6.061], [8.492, 1.073, 5.289], [8.008, 8.93, 14.673], [8.741, 0.234, 9.717], [9.569, 6.258, 10.062], [3.309, 4.565, 8.305], [6.03, 0.002, 5.188], [0.724, 1.404, 5.211], [2.32, 1.979, 10.9], [3.34, 2.364, 21.06], [5.09, 3.481, 21.341], [-0.157, 4.891, 20.859], [5.083, 4.852, 22.81], [3.183, 6.487, 17.401], [6.788, 7.695, 18.751], [6.664, 4.54, 18.52], [6.843, 0.898, 22.451], [6.84, 10.141, 20.869], [3.046, 7.297, 11.577], [1.589, 10.102, 22.823], [8.726, 2.359, 17.295], [6.837, 7.615, 21.052], [8.594, 3.524, 19.103], [2.536, 1.164, 18.716], [4.907, 0.373, 17.136], [4.591, 6.676, 15.982], [3.51, 9.972, 18.644], [10.045, 5.122, 18.813], [1.626, 2.377, 17.584], [3.328, 4.892, 20.86], [10.236, 4.167, 15.229], [8.593, 3.48, 21.344], [8.586, 4.854, 22.811], [4.941, 3.694, 19.243], [2.806, 9.155, 16.932], [8.595, 10.102, 22.821], [5.09, 10.103, 22.824], [5.087, 8.733, 21.351], [3.464, 4.917, 18.721], [3.337, 10.14, 20.867], [5.146, 8.871, 19.222], [-0.158, 2.365, 21.062], [3.333, 6.143, 22.445], [1.59, 3.482, 21.348], [-0.183, 9.703, 18.718], [-0.158, 10.142, 20.863], [-0.164, 7.616, 21.055], [5.094, 2.045, 22.871], [1.582, 7.295, 22.874], [1.637, 3.878, 19.203], [1.633, 9.028, 19.215], [10.205, 1.088, 18.05], [3.341, 0.895, 22.451], [1.942, 4.566, 11.666], [5.456, 6.207, 18.948], [6.664, 2.496, 17.77], [1.593, 2.045, 22.878], [5.088, 7.292, 22.873], [8.186, 6.056, 18.625], [0.425, 6.12, 15.379], [6.835, 6.145, 22.44], [4.108, 5.138, 14.82], [6.833, 4.891, 20.855], [3.355, 3.224, 15.03], [8.588, 8.733, 21.347], [-0.158, 0.894, 22.451], [1.222, 9.841, 14.577], [2.468, 1.557, 15.819], [1.38, 7.465, 16.612], [6.844, 2.366, 21.057], [8.583, 7.295, 22.872], [8.28, 4.064, 16.218], [2.866, 7.508, 14.996], [1.586, 8.733, 21.348], [3.336, 7.616, 21.061], [5.36, 2.341, 15.444], [3.061, 3.737, 17.076], [1.587, 4.853, 22.822], [8.591, 2.045, 22.878], [8.573, 8.811, 19.185], [-0.164, 6.147, 22.445], [1.769, 10.096, 11.866], [9.649, 9.849, 12.098], [-0.084, 8.978, 16.813], [0.016, 3.806, 17.271], [2.082, 6.119, 13.254], [9.693, -0.164, 14.98], [3.321, 10.016, 14.988], [0.637, 6.579, 18.214], [6.652, 4.343, 14.652], [9.966, 2.04, 15.551], [6.99, 10.038, 11.578], [6.542, 7.869, 16.782]]}, "run_times": ["melt and quench of 2 cells with the learned potential PET-MAD, 64 runs (156 atoms): 2,173 to 4,870 s each on 4 vCPUs (AMD EPYC, Intel Xeon).", "r²SCAN relaxation, 128 runs (156 atoms): 116 to 802 s each on 16 vCPUs (AMD EPYC, Intel Xeon).", "HSE06 single point, 4 runs (156 atoms): 356 to 681 s each on 16 vCPUs (AMD EPYC, Intel Xeon)."]}